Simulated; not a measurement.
{"formula": "LiPb2InBr6", "space_group": "R3", "property": "electric field gradients and quadrupole couplings", "method": {"name": "r²SCAN+rVV10", "program": "dft", "known_error": "In our tests on 74 crystals, 83 quadrupole couplings of various elements lay typically 10% from the measured ones, and within 25% four times in five, though small ones can be far off."}, "notes": ["The gradients are for atoms at rest. Vzz is the tensor's principal value of largest size. A coupling is the size of eQVzz/h, for the isotope's tabulated quadrupole moment Q (Stone, IAEA, INDC(NDS)-0833, 2021). A site's number counts its element's sites in the structure's order.", "Spin–orbit coupling is left out, which can move the gradients at and beside Pb and In. In our tests it moved some heavy elements' by next to nothing, and Bi's in Bi₂Se₃ by over half.", "We haven't compared a gradient at Pb1 and Pb2 with measurement, so the known error doesn't cover it.", "The remaining notes are on the crystal's structure and ground state.", "Without spin–orbit coupling, the gap in r²SCAN+rVV10 of a halide of Tl or Pb is typically about 10% too narrow.", "With spin–orbit coupling a gap in r²SCAN+rVV10 is usually too narrow, so it needn't be nearer the real one than the gap without."], "caution": "Some of these results are doubtful; see the notes after them.", "structure": {"cell": {"a": 7.477, "c": 20.636}, "sites": [["Li", "3a", 0, 0, 0], ["Pb", "3a", 0, 0, 0.1912], ["Pb", "3a", 0, 0, 0.6763], ["In", "3a", 0, 0, 0.4855], ["Br", "9b", 0.0256, 0.3551, 0.5951], ["Br", "9b", 0.0553, 0.693, 0.7524]], "relaxed_in": "r²SCAN+rVV10", "starting_structure": "a calculated one from the Alexandria database"}, "values": {"sites": {"Li": {"Vzz_1e21_V_per_m2": 0.0}, "Pb1": {"Vzz_1e21_V_per_m2": 0.27, "asymmetry": 0.0}, "Pb2": {"Vzz_1e21_V_per_m2": 3.34, "asymmetry": 0.0}, "In": {"Vzz_1e21_V_per_m2": 1.43, "asymmetry": 0.0, "isotope": "115In", "quadrupole_coupling_size_MHz": 26.7, "highest_NQR_line_MHz": 4.45}, "Br1": {"Vzz_1e21_V_per_m2": 12.5, "asymmetry": 0.97, "isotope": "79Br", "quadrupole_coupling_size_MHz": 93.1, "highest_NQR_line_MHz": 53.4}, "Br2": {"Vzz_1e21_V_per_m2": 14.8, "asymmetry": 0.49, "Vzz_axis": "at 88° to its shortest bond (to Li)", "isotope": "79Br", "quadrupole_coupling_size_MHz": 111, "highest_NQR_line_MHz": 57.6}}}, "ground_state": {"method": "r²SCAN+rVV10", "program": "dft", "energy_above_hull_meV_per_atom": 72, "magnetic_order": "none"}, "notes_on_the_results": {"notes": ["By Löwdin's projections, Br1's p orbital along the axis of Vzz holds 1.72 electrons, and the two across it 1.87 each on average; Br2's p orbital along the axis of Vzz holds 1.70 electrons, and the two across it 1.87 each on average. These counts move charge from anions to cations, so they compare only between sites with like neighbours, and to about 0.03 electron. In our tests an imbalance of under 0.2 electron followed the gradient poorly.", "At Li, Vzz is under 0.005 in size, and is counted as zero.", "Where the asymmetry is near 1, Vzz's sign and axis say little."]}, "run_times": {"this_property": ["r²SCAN+rVV10 single point with electric field gradients (10 atoms, 5×5×5 k-mesh): 63 s on 4 vCPUs (Intel Xeon).", "r²SCAN+rVV10 single point (10 atoms, 5×5×5 k-mesh): 42 s on 4 vCPUs (Intel Xeon).", "Together these used 7.0 vCPU-minutes."]}}